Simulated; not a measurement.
{"subject": "Diffusion of one Ge adatom on Rh(100)", "series": ["Adatoms on Rh(100), in which the adatom changes", "Ge adatoms on metals' fcc (100) faces, in which the substrate's metal changes"], "substrate": "The cell has Rh₈₀ and one adatom, in 10.71 × 10.71 Å at 90°, and is 23.1 Å high. It was cut from the fcc crystal (a = 3.788 Å in r²SCAN+rVV10), with close-packed rows along x, and its lowest 32 atoms are held. The clean slab was relaxed in each semilocal method, also from one random shake, which found nothing lower by over 0.02 eV. No other reconstruction was tried, whatever the real face does.", "method": {"r²SCAN+rVV10": "Plane-wave PAW in the DFT code, with a cutoff of 450 eV (the middle of a smooth one), 3 × 3 k-points centred on Γ, Gaussian smearing of 0.15 eV extrapolated to zero, and a dipole correction. Sites and saddles were run without spin, unless a test of each found a lower magnetic state. Each site and saddle is converged to 0.03 eV/Å on DFT's own forces, and each saddle's DFT curvature along its path is negative or nearly zero, unless a doubt says otherwise. Forces had an SCF tolerance of 1e-6 eV an atom, which is looser than the default. Each energy had the default, and the program's search for lower electronic states.", "PBEsol": "Converged in the same way at its own lattice constant (-0.2%), with a cutoff of 420 eV. Its points began at r²SCAN+rVV10's, and it had no search of its own for other sites or paths.", "RPBE": "Converged in the same way at its own lattice constant (+1.7%), with a cutoff of 420 eV. Its points began at r²SCAN+rVV10's, and it had no search of its own for other sites or paths.", "search": "The learned potential PET-MAD-S v1.6.0, corrected to this case's 15 r²SCAN+rVV10 points, proposed the structures. From 5 unlike places it found 1 site and traced 1 path between sites, and 2 exchanges with one surface atom, of which DFT followed the lowest if it came within about 0.6 eV of the hops. Every energy here is DFT's, but which sites a saddle joins, and the stability of each point in other directions, rest on that corrected potential.", "left_out": "The energies have no zero-point or thermal part, and no spin–orbit coupling. The cell is neutral, and the surface has no defects but those named."}, "known_errors": ["Against 87 measured barriers on flat faces, mostly of metals, r²SCAN+rVV10's median error is 26% (0.08 eV), more often too high than too low, which misses our mark of 20%. Between cases that share an adatom or a substrate and differ by over 0.1 eV, it has the right order in 169 of 186 pairs, with a mean error of 47% of the mean difference. The measurements have errors too, and those of different laboratories sometimes differ severalfold. On the 67 that all three have, the median errors are 25% in r²SCAN+rVV10, 26% in PBEsol and 19% in RPBE.", "Against 26 measured adsorption energies of metal atoms, nearly all on metals, r²SCAN+rVV10's median error is 26% (0.53 eV; always guessing the measured median gives 15%), and it binds too strongly in 21. That misses our mark of 10%.", "A harder search from other starts, begun on another potential, was made for 24 random cases of this sort. It changed none of 31 barriers by over 0.03 eV, and 2 more had a value in only one of the searches. Rearranged structures are only met by chance, and it met one over 0.1 eV below the usual search's lowest in 1 of those cases. In one its lowest site was 1.6 eV (20%) higher.", "In 15 random cases on flat metals, two more layers with a finer k-mesh and more vacuum changed barriers by a mean of 0.01 eV (2% of their mean size) and at most 0.03 eV, and adsorption energies by a mean of 0.04 eV (1% or less of their mean size) and at most 0.14 eV. In 1 case the larger cell gave no barrier. In one more the two cells' lowest sites were unlike structures, 2.8 eV apart.", "In 11 random cases on flat metals, a wider cell changed barriers by a mean of 0.01 eV (3% of their mean size) and at most 0.07 eV, and adsorption energies by a mean of 0.04 eV (1% of their mean size) and at most 0.11 eV. In one more the two cells' lowest sites were unlike structures, 1.1 eV apart."], "meanings": "An adsorption energy is from the clean slab and the free atom, and is negative where the atom binds. A barrier for hopping is the highest saddle on the lowest route that was found from the adatom's lowest site to a copy of it, less that site's energy. A structure counts as rearranged, and not as a site, if an atom of the slab has left its place, or if the adatom lies over 2 Å below where it would touch the slab from above (by covalent radii). In an exchange the adatom takes a surface atom's place, and that atom becomes the adatom. Its barrier also counts from the lowest site.", "doubts": ["Some of these results are doubtful; see the notes after them."], "energies_eV": {"barrier for hopping, in the easiest direction": {"r²SCAN+rVV10": 1.003, "PBEsol": 1.0, "RPBE": 0.846}, "barrier for exchange with a surface atom": {"r²SCAN+rVV10": 1.26, "PBEsol": 1.402, "RPBE": 1.137}, "adsorption energy": {"r²SCAN+rVV10": -6.158, "PBEsol": -6.248, "RPBE": -5.181}, "energy after an exchange, from the adatom's lowest site": {"r²SCAN+rVV10": 0.987}}, "agreement_between_methods": ["The barrier for hopping spans 0.157 eV among these 3 methods, or 17% of their mean size.", "The adsorption energy spans 1.067 eV among these 3 methods, or 18% of their mean size.", "Of the easiest hop and exchange, the easiest hop is lower in r²SCAN+rVV10, PBEsol and RPBE.", "They agree on the sign of each energy that more than one of them gives."], "rates_per_second": {"about": "At 25, 100, 250 and 400 °C, for crossing one copy of that saddle from the site that its barrier counts from, by transition-state theory with no tunnelling or recrossing. Every method takes r²SCAN+rVV10's prefactors, which treat the adatom alone, on a held slab, as a quantum harmonic oscillator. The prefactors haven't been checked against measurements, and an error of 0.1 eV in a barrier changes a rate 49-fold at 25 °C and 5.6-fold at 400 °C.", "hopping, in the easiest direction": {"prefactor": "4.7e12, 4.6e12, 4.6e12, 4.6e12 (from vibrations of 4.6, 4.6 and 5.5 THz at the site, and 3.9 and 6.6 THz across the saddle)", "r²SCAN+rVV10": "5.2e-5, 1.3e-1, 1.0e3, 1.4e5", "PBEsol": "5.8e-5, 1.4e-1, 1.1e3, 1.5e5", "RPBE": "2.3e-2, 1.7e1, 3.3e4, 2.1e6", "fastest_over_slowest": "4.5e2, 1.3e2, 33, 15"}, "exchange with a surface atom": {"prefactor": "4.7e12, 4.6e12, 4.6e12, 4.6e12 (assumed to be that for hopping in the easiest direction, so these rates may be tenfold off or more)", "r²SCAN+rVV10": "2.3e-9, 4.5e-5, 3.4e0, 1.7e3", "PBEsol": "9.3e-12, 5.4e-7, 1.4e-1, 1.5e2", "RPBE": "2.8e-7, 2.0e-3, 5.1e1, 1.4e4", "fastest_over_slowest": "3.0e4, 3.8e3, 3.6e2, 96"}}, "routes_in_r²SCAN+rVV10": {"barrier for hopping, in the easiest direction": "Routes of this height span the whole plane. On the corrected potential one of them has 1 move, of 2.7 Å, and advances by (0.0, 2.7) Å.", "barrier for exchange with a surface atom": "On the corrected potential the Rh atom that is pushed out ends 3.5 Å from where the adatom was."}, "sites_and_saddles_in_r²SCAN+rVV10": {"lowest site": {"place": "a fourfold hollow", "nearest_neighbours_A": "1 Rh at 2.43, 3 Rh at 2.44", "height_over_the_clean_slab's_outermost_atom_A": 1.52, "most_displaced_atom_of_the_slab": "Rh, by 0.08 Å", "adatom's_Bader_charge_e": 0.35, "adatom's_Hirshfeld_moment_muB": 0.0, "change_in_the_work_function_eV": -0.05, "atoms_around_the_adatom_A": "Ge 0.00 0.00 0.00; Rh 1.37 -1.37 -1.47; Rh 1.37 1.38 -1.47; Rh -1.37 1.37 -1.47; Rh -1.38 -1.37 -1.47; Rh 0.00 0.00 -3.30"}, "saddle of the hop": {"energy_over_the_lowest_site_eV": 1.003, "place": "a bridge", "nearest_neighbours_A": "2 Rh at 2.34", "height_over_the_clean_slab's_outermost_atom_A": 1.93, "most_displaced_atom_of_the_slab": "Rh, by 0.04 Å", "adatom's_Bader_charge_e": 0.41, "adatom's_Hirshfeld_moment_muB": 0.0, "change_in_the_work_function_eV": -0.11, "adatom's_rough_share_of_the_motion_along_the_path": 0.98, "atoms_around_the_adatom_A": "Ge 0.00 0.00 0.00; Rh -1.36 0.00 -1.90; Rh 1.36 0.00 -1.91; Rh 1.34 -2.68 -1.92; Rh -1.34 -2.68 -1.92; Rh 1.34 2.68 -1.92; Rh -1.34 2.68 -1.93; Rh 0.00 -1.35 -3.74; Rh 0.00 1.35 -3.74"}, "saddle of the exchange": {"energy_over_the_lowest_site_eV": 1.26, "nearest_neighbours_A": "2 Rh at 2.34, 1 Rh at 2.35, 1 Rh at 2.62", "height_over_the_clean_slab's_outermost_atom_A": 1.02, "most_displaced_atom_of_the_slab": "Rh, by 1.51 Å, with its neighbours 1 Ge at 2.35, 2 Rh at 2.42 Å", "adatom's_Bader_charge_e": 0.39, "adatom's_Hirshfeld_moment_muB": 0.0, "cell's_moment_muB": 1.62, "change_in_the_work_function_eV": -0.08, "adatom's_rough_share_of_the_motion_along_the_path": 0.32, "atoms_around_the_adatom_A": "Ge 0.00 0.00 0.00; Rh 1.85 -1.05 -0.98; Rh -1.05 1.85 -0.98; Rh -1.66 -1.66 0.11; Rh 1.72 1.72 -0.97; Rh 0.37 0.37 -2.76; Rh -2.29 0.40 -2.81; Rh 0.40 -2.29 -2.81; Rh -0.91 -3.67 -1.02; Rh -3.67 -0.91 -1.02; Rh -3.66 1.76 -1.04; Rh 1.76 -3.66 -1.04; Rh 0.39 3.07 -2.82; Rh 3.07 0.39 -2.82"}, "end of the exchange": {"energy_over_the_lowest_site_eV": 0.987, "nearest_neighbours_A": "1 Rh at 2.35, 2 Rh at 2.54, 1 Rh at 2.56, 2 Rh at 2.67", "height_over_the_clean_slab's_outermost_atom_A": 0.11, "most_displaced_atom_of_the_slab": "Rh, by 2.24 Å, with its neighbours 1 Ge at 2.35, 2 Rh at 2.48, 1 Rh at 2.68 Å", "place": "in the place of the atom that it pushed out", "adatom's_Bader_charge_e": 0.45, "adatom's_Hirshfeld_moment_muB": 0.0, "change_in_the_work_function_eV": -0.27, "atoms_around_the_adatom_A": "Ge 0.00 0.00 0.00; Rh -1.32 -1.32 1.44; Rh -0.17 2.54 -0.09; Rh 2.54 -0.17 -0.09; Rh 1.18 1.18 -1.94; Rh -1.51 1.13 -1.88; Rh 1.14 -1.51 -1.88; Rh -1.52 -1.52 -1.92; Rh -2.91 -0.18 -0.09; Rh -0.18 -2.91 -0.09; Rh 2.52 2.52 -0.12; Rh -2.88 2.50 -0.12; Rh 2.50 -2.88 -0.12; Rh -0.18 -0.18 -3.82; Rh -2.87 -2.87 -0.09"}}, "clean_surface": {"work_function_eV": {"r²SCAN+rVV10": 5.21, "PBEsol": 5.24, "RPBE": 4.9}, "top_layer's_d_band_centre_from_the_Fermi_level_eV": {"r²SCAN+rVV10": {"Rh": -1.83}}}, "free_atom": {"moment_muB": {"r²SCAN+rVV10": 2.0, "PBEsol": 2.0, "RPBE": 2.0}}, "notes_on_the_results": {"doubts": ["For the lowest site, saddle of the hop, end of the exchange and clean slab, the program warned in r²SCAN+rVV10 that it couldn't rule out a lower magnetic state."]}, "run_times": ["r²SCAN+rVV10 relaxation of a bulk metal in the DFT code (1 atoms): 9 s on 8 vCPUs (AMD EPYC).", "r²SCAN+rVV10 relaxation of a clean slab (80 atoms): 1,579 s on 16 vCPUs (AMD EPYC).", "search for sites and paths on the learned potential PET-MAD-S v1.6.0 (81 atoms): 91 s on 8 vCPUs (Intel Xeon).", "r²SCAN+rVV10 single points that steer the search in the DFT code, 2 runs (81 atoms): 12 to 20 s each on one H100.", "search for sites and paths on the learned potential PET-MAD-S v1.6.0, corrected to the DFT points so far, 2 runs (81 atoms): 170 to 364 s each on 8 vCPUs (AMD EPYC, Intel Xeon).", "r²SCAN+rVV10 points that settle a minimum, and its search for lower states, in the DFT code, 2 runs (81 atoms): 106 to 139 s each on one H100.", "r²SCAN+rVV10 points that settle a saddle, and its search for lower states, in the DFT code, 2 runs (81 atoms): 122 to 129 s each on one H100.", "r²SCAN+rVV10 single point of a clean slab, with the search for lower states, in the DFT code (80 atoms): 1,683 s on 16 vCPUs (AMD EPYC).", "r²SCAN+rVV10 states of a free atom in the DFT code (1 atoms): 199 s on 8 vCPUs (Intel Xeon).", "r²SCAN+rVV10 single points for the adatom's vibrations in the DFT code, 2 runs (81 atoms): 22 to 25 s each on one H100.", "PBEsol relaxation of a bulk metal in the DFT code (1 atoms): 8 s on 8 vCPUs (AMD EPYC).", "PBEsol relaxation of a clean slab, 2 runs (80 atoms): 23 to 301 s each on 16 vCPUs (AMD EPYC).", "PBEsol single point of a clean slab, with the search for lower states, in the DFT code (80 atoms): 259 s on 16 vCPUs (AMD EPYC).", "PBEsol states of a free atom in the DFT code (1 atoms): 44 s on 8 vCPUs (Intel Xeon).", "PBEsol points that settle a minimum, and its search for lower states, in the DFT code (81 atoms): 33 s on one H100.", "PBEsol points that settle a saddle, and its search for lower states, in the DFT code, 2 runs (81 atoms): 34 to 38 s each on one H100.", "RPBE relaxation of a bulk metal in the DFT code (1 atoms): 8 s on 8 vCPUs (AMD EPYC).", "RPBE relaxation of a clean slab, 2 runs (80 atoms): 21 to 274 s each on 16 vCPUs (AMD EPYC).", "RPBE single point of a clean slab, with the search for lower states, in the DFT code (80 atoms): 300 s on 16 vCPUs (AMD EPYC).", "RPBE states of a free atom in the DFT code (1 atoms): 73 s on 8 vCPUs (AMD EPYC 9755).", "RPBE points that settle a minimum, and its search for lower states, in the DFT code (81 atoms): 45 s on one H100.", "RPBE points that settle a saddle, and its search for lower states, in the DFT code, 2 runs (81 atoms): 39 s each on one H100."]}